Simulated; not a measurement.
{"material": "Rh(111) on MoB₂(10−14) (rhombohedral MoB₂ structure)", "family": "metal films on ceramics with which they would react", "design": {"metal": "Rh(111)", "substrate": "MoB2(10-14)"}, "interface": "Rh(111) on MoB₂(10−14) (rhombohedral MoB₂ structure)", "metal_structure": "fcc", "model": "A clean film on a clean face, at 0 K. It is strained to a common cell with at least six of its atoms to a layer, and never to a smaller one or a multiple of that, even where the two lattices match, so it usually meets the face at many different sites. The work of adhesion is the work to part them, or twice the metal's surface energy if that is less. The contact angle follows from it by the Young–Dupré equation.", "method": "r²SCAN+rVV10 with PAW at 450 eV, in the DFT code. The learned potential PET-MAD searched for the face's reconstruction and the film's placing, and DFT relaxed the lowest that it found, with the ceramic's lower half held and the film's outer layers rigid. There is no dipole correction. Each material's crystal and surface energy, and an insulator's band edges, were calculated once beforehand, and aren't among this design's timed runs.", "check_against_measurements": {"summary": "This method failed its check. On 45 pairs that would react, changes in the work of adhesion were 1.3 J/m² from those of liquid drops, mostly read at second hand, where 0.45 was allowed and predicting none gives 0.94. Under half of the large changes had the right sign. The drops' works were divided by 0.78, for temperature. A real drop lies on the products of its reaction, while this film lies on the unreacted crystal. The angle was not scored, and the height and any barrier are unchecked.", "properties": {}}, "known_limit": "The work to part is the strained film's, while the metal's surface energy is the unstrained one. The contact angle, the cap on the work of adhesion and any interface energy therefore mix the two, and may be biased where the strain changes the film's area by over 5%, as it does in this cell. The size of that bias wasn't calculated.", "work_of_adhesion_J_per_m2": 4.27, "work_to_part_J_per_m2": 4.27, "work_to_part_before_sides_relax_J_per_m2": 5.08, "work_to_part_by_PET_MAD_J_per_m2": 3.65, "given_back_as_sides_relax_J_per_m2": {"film": 0.49, "ceramic": 0.33}, "contact_angle_degrees": 53, "metal_surface_energy_J_per_m2": 2.67, "ceramic_surface_energy_mean_of_both_faces_J_per_m2": 2.72, "first_layer_above_highest_ceramic_atom_angstrom": 1.86, "first_layer_to_nearest_ceramic_atom": {"Rh–B": {"least_angstrom": 2.09, "mean_angstrom": 2.43, "film_atoms": 12, "film_atoms_near_the_least": 8, "near_means_within_angstrom": 0.35}, "Rh–Mo": {"least_angstrom": 2.42, "mean_angstrom": 2.8, "film_atoms": 12, "film_atoms_near_the_least": 7, "near_means_within_angstrom": 0.35}}, "in_the_top_angstrom_of_a_cell_of_the_bare_face": "4 B and 2 Mo", "area_angstrom2": 70.2, "film_principal_strains": [-0.027, -0.0331], "angle_as_laid_between_film_shortest_in_plane_bond_and_face_shortest_repeat_degrees": 29.8, "k_mesh": [3, 3, 1], "crystals": ["MoB₂ is indexed in R-3m, with a = 3.010 Å, c = 20.848 Å, as DFT relaxed it. It started from the Materials Project's entry mp-2331, which PET-MAD relaxed first."], "structure_relaxed_by_PET_MAD": {"cell_angstrom": [[-7.245, -2.806, 0.0], [3.261, -8.419, 0.0], [0.0, 0.0, 27.599]], "elements": ["B", "B", "B", "Mo", "Mo", "Mo", "B", "B", "B", "B", "B", "B", "Mo", "Mo", "Mo", "B", "B", "B", "B", "B", "B", "Mo", "Mo", "Mo", "B", "B", "B", "B", "B", "B", "Mo", "Mo", "Mo", "B", "B", "B", "B", "B", "B", "Mo", "Mo", "Mo", "B", "B", "B", "B", "B", "B", "Mo", "Mo", "Mo", "B", "B", "B", "B", "B", "B", "Mo", "Mo", "Mo", "B", "B", "B", "B", "B", "B", "Mo", "Mo", "Mo", "B", "B", "B", "Rh", "Rh", "Rh", "Rh", "Rh", "Rh", "Rh", "Rh", "Rh", "Rh", "Rh", "Rh", "Rh", "Rh", "Rh", "Rh", "Rh", "Rh", "Rh", "Rh", "Rh", "Rh", "Rh", "Rh", "Rh", "Rh", "Rh", "Rh", "Rh", "Rh", "Rh", "Rh", "Rh", "Rh", "Rh", "Rh", "Rh", "Rh", "Rh", "Rh", "Rh", "Rh", "Rh", "Rh", "Rh", "Rh", "Rh", "Rh"], "positions_angstrom": [[0.429, -6.287, 5.642], [-0.658, -3.481, 5.642], [1.516, -9.094, 5.642], [1.458, -4.276, 5.605], [0.371, -1.469, 5.605], [2.545, -7.082, 5.605], [-3.638, -7.864, 5.5], [-4.725, -5.057, 5.5], [-2.551, -10.67, 5.5], [-3.693, -6.271, 6.03], [-4.78, -3.465, 6.03], [-2.606, -9.078, 6.03], [-1.596, -7.073, 6.47], [-2.683, -4.266, 6.47], [-0.509, -9.879, 6.47], [-0.494, -5.031, 6.341], [-1.581, -2.225, 6.341], [0.593, -7.838, 6.341], [0.823, -4.522, 7.714], [-0.264, -1.716, 7.714], [1.91, -7.328, 7.714], [-4.208, -8.085, 7.805], [-5.295, -5.278, 7.805], [-3.121, -10.891, 7.805], [-3.097, -6.041, 7.842], [-4.184, -3.234, 7.842], [-2.01, -8.847, 7.842], [-2.194, -7.305, 8.647], [-3.281, -4.498, 8.647], [-4.368, -1.692, 8.647], [-1.04, -5.244, 8.709], [-2.128, -2.438, 8.709], [0.047, -8.051, 8.709], [1.189, -5.994, 8.776], [0.102, -3.188, 8.776], [-0.985, -0.382, 8.776], [-4.784, -8.309, 10.044], [-5.872, -5.5, 10.051], [-6.959, -2.698, 10.052], [-3.638, -6.252, 10.139], [-4.725, -3.446, 10.138], [-2.552, -9.057, 10.14], [-1.41, -7.002, 10.203], [-2.494, -4.199, 10.204], [-3.579, -1.385, 10.196], [-1.615, -5.474, 11.008], [-2.705, -2.664, 11.001], [-0.528, -8.269, 11.002], [0.612, -6.217, 11.029], [-0.478, -3.414, 11.054], [1.694, -9.025, 11.057], [-5.507, -6.972, 11.096], [-6.592, -4.165, 11.11], [-4.424, -9.782, 11.103], [-4.226, -6.48, 12.398], [-5.337, -3.678, 12.413], [-3.158, -9.287, 12.389], [-2.02, -7.25, 12.467], [-3.111, -4.438, 12.438], [-0.948, -10.04, 12.429], [-0.924, -5.211, 12.613], [-1.964, -2.374, 12.569], [0.175, -7.988, 12.6], [-0.033, -6.466, 13.409], [-1.087, -3.69, 13.406], [1.072, -9.224, 13.417], [1.12, -4.431, 13.269], [0.036, -1.61, 13.272], [2.192, -7.194, 13.294], [-3.923, -7.973, 13.361], [-5.016, -5.216, 13.367], [-2.884, -10.744, 13.378], [-5.624, -8.597, 15.466], [-6.038, -11.222, 15.48], [-7.243, -4.368, 15.749], [-7.647, -6.929, 15.444], [-8.066, -9.522, 15.371], [-8.457, -12.025, 14.948], [-9.634, -5.338, 14.704], [-10.076, -7.862, 15.469], [-3.186, -7.629, 15.303], [-3.53, -10.233, 15.468], [-4.873, -3.492, 14.691], [-5.222, -6.005, 15.429], [-4.656, -7.427, 17.671], [-5.068, -10.001, 17.735], [-6.264, -3.185, 17.76], [-6.692, -5.811, 17.761], [-7.113, -8.377, 17.68], [-7.504, -10.959, 17.688], [-8.776, -4.162, 17.758], [-9.149, -6.7, 17.692], [-9.515, -9.29, 17.71], [-2.628, -9.066, 17.686], [-11.132, -5.11, 17.054], [-4.281, -4.814, 17.698], [-3.747, -6.247, 19.912], [-4.139, -8.82, 19.912], [-5.378, -2.037, 19.912], [-5.77, -4.61, 19.912], [-6.162, -7.182, 19.912], [-6.554, -9.755, 19.912], [-7.793, -2.973, 19.912], [-8.185, -5.545, 19.912], [-8.577, -8.118, 19.912], [-8.97, -10.69, 19.912], [-10.208, -3.908, 19.912], [-10.6, -6.481, 19.912], [-5.619, -8.586, 22.099], [-6.011, -11.158, 22.099], [-7.249, -4.376, 22.099], [-7.642, -6.949, 22.099], [-8.034, -9.521, 22.099], [-8.426, -12.094, 22.099], [-9.664, -5.312, 22.099], [-10.057, -7.884, 22.099], [-3.204, -7.65, 22.099], [-3.596, -10.223, 22.099], [-4.834, -3.44, 22.099], [-5.226, -6.013, 22.099]]}, "structure_relaxed_by_DFT": {"cell_angstrom": [[-7.245, -2.806, 0.0], [3.261, -8.419, 0.0], [0.0, 0.0, 27.599]], "elements": ["B", "B", "B", "Mo", "Mo", "Mo", "B", "B", "B", "B", "B", "B", "Mo", "Mo", "Mo", "B", "B", "B", "B", "B", "B", "Mo", "Mo", "Mo", "B", "B", "B", "B", "B", "B", "Mo", "Mo", "Mo", "B", "B", "B", "B", "B", "B", "Mo", "Mo", "Mo", "B", "B", "B", "B", "B", "B", "Mo", "Mo", "Mo", "B", "B", "B", "B", "B", "B", "Mo", "Mo", "Mo", "B", "B", "B", "B", "B", "B", "Mo", "Mo", "Mo", "B", "B", "B", "Rh", "Rh", "Rh", "Rh", "Rh", "Rh", "Rh", "Rh", "Rh", "Rh", "Rh", "Rh", "Rh", "Rh", "Rh", "Rh", "Rh", "Rh", "Rh", "Rh", "Rh", "Rh", "Rh", "Rh", "Rh", "Rh", "Rh", "Rh", "Rh", "Rh", "Rh", "Rh", "Rh", "Rh", "Rh", "Rh", "Rh", "Rh", "Rh", "Rh", "Rh", "Rh", "Rh", "Rh", "Rh", "Rh", "Rh", "Rh"], "positions_angstrom": [[0.429, -6.287, 5.642], [-0.658, -3.481, 5.642], [1.516, -9.094, 5.642], [1.458, -4.276, 5.605], [0.371, -1.469, 5.605], [2.545, -7.082, 5.605], [-3.638, -7.864, 5.5], [-4.725, -5.057, 5.5], [-2.551, -10.67, 5.5], [-3.693, -6.271, 6.03], [-4.78, -3.465, 6.03], [-2.606, -9.078, 6.03], [-1.596, -7.073, 6.47], [-2.683, -4.266, 6.47], [-0.509, -9.879, 6.47], [-0.494, -5.031, 6.341], [-1.581, -2.225, 6.341], [0.593, -7.838, 6.341], [0.823, -4.522, 7.714], [-0.264, -1.716, 7.714], [1.91, -7.328, 7.714], [-4.208, -8.085, 7.805], [-5.295, -5.278, 7.805], [-3.121, -10.891, 7.805], [-3.097, -6.041, 7.842], [-4.184, -3.234, 7.842], [-2.01, -8.847, 7.842], [-2.194, -7.305, 8.647], [-3.281, -4.498, 8.647], [-4.368, -1.692, 8.647], [-1.04, -5.244, 8.709], [-2.128, -2.438, 8.709], [0.047, -8.051, 8.709], [1.189, -5.994, 8.776], [0.102, -3.188, 8.776], [-0.985, -0.382, 8.776], [-4.812, -8.317, 10.029], [-5.898, -5.51, 10.039], [-6.984, -2.704, 10.038], [-3.642, -6.249, 10.133], [-4.733, -3.444, 10.136], [-2.557, -9.059, 10.133], [-1.426, -7.005, 10.192], [-2.512, -4.202, 10.202], [-3.598, -1.391, 10.197], [-1.614, -5.472, 10.986], [-2.71, -2.661, 11.002], [-0.532, -8.266, 10.982], [0.602, -6.218, 11.009], [-0.486, -3.415, 11.04], [1.689, -9.027, 11.043], [-5.513, -6.972, 11.076], [-6.593, -4.164, 11.089], [-4.427, -9.783, 11.078], [-4.259, -6.49, 12.358], [-5.358, -3.68, 12.379], [-3.181, -9.292, 12.352], [-2.035, -7.246, 12.426], [-3.11, -4.463, 12.426], [-0.965, -10.018, 12.424], [-0.92, -5.201, 12.594], [-1.994, -2.381, 12.59], [0.172, -7.988, 12.576], [-0.023, -6.461, 13.394], [-1.124, -3.69, 13.425], [1.04, -9.233, 13.427], [1.115, -4.426, 13.262], [0.025, -1.609, 13.27], [2.187, -7.195, 13.269], [-3.945, -7.979, 13.299], [-5.028, -5.213, 13.346], [-2.896, -10.743, 13.354], [-5.645, -8.611, 15.455], [-6.028, -11.231, 15.465], [-7.243, -4.393, 15.688], [-7.658, -6.944, 15.439], [-8.071, -9.546, 15.322], [-8.458, -12.079, 15.062], [-9.651, -5.331, 14.779], [-10.088, -7.885, 15.397], [-3.198, -7.657, 15.225], [-3.562, -10.253, 15.444], [-4.889, -3.49, 14.696], [-5.23, -6.026, 15.416], [-4.669, -7.449, 17.615], [-5.073, -10.025, 17.683], [-6.292, -3.217, 17.708], [-6.703, -5.827, 17.712], [-7.124, -8.398, 17.631], [-7.509, -10.97, 17.634], [-8.763, -4.18, 17.704], [-9.153, -6.738, 17.644], [-9.526, -9.311, 17.634], [-2.64, -9.079, 17.62], [-11.14, -5.153, 17.135], [-4.284, -4.852, 17.647], [-3.755, -6.268, 19.855], [-4.147, -8.841, 19.855], [-5.386, -2.059, 19.855], [-5.778, -4.631, 19.855], [-6.17, -7.204, 19.855], [-6.562, -9.776, 19.855], [-7.801, -2.994, 19.855], [-8.193, -5.567, 19.855], [-8.585, -8.139, 19.855], [-8.978, -10.712, 19.855], [-10.216, -3.93, 19.855], [-10.608, -6.502, 19.855], [-5.627, -8.607, 22.042], [-6.019, -11.18, 22.042], [-7.257, -4.398, 22.042], [-7.65, -6.97, 22.042], [-8.042, -9.543, 22.042], [-8.434, -12.115, 22.042], [-9.672, -5.333, 22.042], [-10.065, -7.906, 22.042], [-3.212, -7.672, 22.042], [-3.604, -10.244, 22.042], [-4.842, -3.462, 22.042], [-5.234, -6.035, 22.042]]}, "notes_on_the_results": {"warnings": ["By PET-MAD's energies of known phases, these two would react, by 0.19 eV an atom. This is their contact before any new phase has grown."]}, "run_times": ["search of a film's placings with PET-MAD (120 atoms): 60 s on 16 vCPUs (Intel Xeon).", "r²SCAN+rVV10 relaxation of a slab, 5 runs (48 to 120 atoms): 52 to 475 s each on 16 vCPUs (AMD EPYC, Intel Xeon)."]}